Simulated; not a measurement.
{"formula": "ScZrZn2", "space_group": "P4/mmm", "property": "Bader charges", "method": {"name": "r²SCAN, with Bader's analysis of the density", "program": "our DFT code", "known_error": "In our tests on over 100 crystals, our DFT code's and VASP's mean charges of an element differed by 0.01 e in the median, and by about 0.3 e at most, in perchlorates, where our DFT code's match a calculation with all the electrons."}, "notes": ["A Bader charge is not an oxidation state: in a salt it's usually smaller, and in an alloy it also counts how the atoms share the space.", "Our own script averages the atoms' charges, and gives any maximum of the density on a bond between two like atoms of a non-metal or metalloid to those atoms.", "Electrons between the atoms, as in an electride, count as an atom's unless the density has a maximum there."], "caution": "The crystal's structure or ground state is in some doubt; see the notes after the results.", "structure": {"cell": {"a": 3.295, "c": 6.776}, "sites": [["Sc", "1a", 0, 0, 0], ["Zr", "1b", 0, 0, 0.5], ["Zn", "2h", 0.5, 0.5, 0.243]], "relaxed_in": "r²SCAN", "starting_structure": "a calculated one from the Alexandria database"}, "values": {"mean_charges_e": {"Sc": 1.44, "Zr": 1.09, "Zn": -1.27}, "mean_basin_volumes_Å3": {"Sc": 12.0, "Zr": 17.4, "Zn": 22.1}}, "ground_state": {"method": "r²SCAN", "program": "our DFT code", "energy_above_hull_meV_per_atom": 7, "magnetic_order": "ferromagnetic", "kind_of_order_is_decided_in_this_method": false}, "notes_on_the_results": {"notes": ["The remaining notes are on the crystal's structure and ground state.", "The magnetic order is undecided, since the lowest states are too close to rank with confidence. DFT often gives a metal weak moments that the real one lacks, so this one's may not be real."]}, "run_times": {"this_property": ["Our DFT code, r²SCAN single point with Bader charges (4 atoms, 2,744 k-points, spin-polarised): 84 s on 4 vCPUs (AMD EPYC)."]}}